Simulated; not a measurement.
{"formula": "C8H11N5", "space_group": "P-1", "property": "effective masses", "method": {"name": "r²SCAN+rVV10 without spin–orbit coupling or phonons, as the bare bands' conductivity masses, averaged over each edge's carriers at 300 K", "program": "The DFT code and BoltzTraP2 26.3.1"}, "notes": ["A carrier's mass is the harmonic mean over directions.", "The distance to the next band is the least at one k-point, among the states within 0.1 eV of the edge.", "A density-of-states mass gives the effective density of states at 300 K, and can lie under the conductivity mass where a band isn't parabolic.", "Values are capped at 50 mₑ. A heavier mass is only rough, and the interpolation's noise can make it far too light.", "Coordinates of k are in the reciprocal axes of the conventional cell.", "The remaining notes are on the crystal's structure and ground state.", "r²SCAN makes azides too stable beside N₂. So an azide can seem stable though the real one would release energy by giving off N₂.", "In a crystal of molecules, the gap in r²SCAN+rVV10 was typically 35 to 45% narrower than by G₀W₀ in our tests."], "values": {"electron_mass_mₑ": 20, "electron_masses_by_direction_mₑ": {"at 18° from [10−1]": 10, "at 6° from [101]": 24, "at 2° from the normal to the ac plane": "over 50"}, "electron_density_of_states_mass_mₑ": 15, "effective_density_of_conduction_states_at_300_K_per_cm3": 1.4e+21, "conduction_bottom_at": "near k = (−0.15, 0.1, 0.17)", "distance_to_the_next_conduction_band_eV": 0.19, "hole_mass_mₑ": 24, "hole_masses_by_direction_mₑ": {"at 16° from [10−1]": 13, "at 12° from [101]": 36, "at 11° from b": "over 50"}, "hole_density_of_states_mass_mₑ": 15, "effective_density_of_valence_states_at_300_K_per_cm3": 1.5e+21, "valence_top_at": "near k = (0.08, 0.31, −0.35)", "distance_to_the_next_valence_band_eV": 0.01}, "structure": {"cell": {"a": 6.808, "b": 8.195, "c": 8.423, "alpha": 69.37, "beta": 88.05, "gamma": 80.8}, "sites": [["C", "2i", 0.1161, 0.1871, 0.5108], ["C", "2i", 0.1226, 0.3594, 0.3845], ["C", "2i", 0.1278, 0.5049, 0.2822], ["C", "2i", 0.1382, 0.6796, 0.1618], ["C", "2i", 0.2549, 0.5331, 0.9528], ["C", "2i", 0.2841, 0.8155, 0.8757], ["C", "2i", 0.3485, 0.759, 0.7461], ["C", "2i", 0.377, 0.4692, 0.6984], ["H", "2i", 0.035, 0.8267, 0.4431], ["H", "2i", -0.0094, 0.7601, 0.1282], ["H", "2i", 0.167, 0.084, 0.4575], ["H", "2i", 0.2171, 0.1642, 0.6174], ["H", "2i", 0.2302, 0.7478, 0.2139], ["H", "2i", 0.2289, 0.3999, 0.0251], ["H", "2i", 0.2618, 0.5005, 0.6008], ["H", "2i", 0.2787, 0.9406, 0.8931], ["H", "2i", 0.3854, 0.3323, 0.7824], ["H", "2i", 0.4059, 0.8268, 0.6235], ["H", "2i", 0.5196, 0.4912, 0.6397], ["N", "2i", 0.227, 0.6729, 1.0021], ["N", "2i", 0.2565, 0.1237, 0.0629], ["N", "2i", 0.3233, 0.0176, 0.1921], ["N", "2i", 0.3294, 0.5834, 0.7976], ["N", "2i", 0.3901, 0.91, 0.3205]], "relaxed_in": "r²SCAN+rVV10", "starting_structure": "a measured one from the Crystallography Open Database"}, "ground_state": {"method": "r²SCAN+rVV10", "program": "dft", "energy_above_hull_meV_per_atom": 334, "magnetic_order": "none"}, "notes_on_the_results": {"notes": ["Electrons, whose edge lies at a point near k = (−0.15, 0.1, 0.17): 10.3 mₑ at 18° from [10−1], 24.1 at 6° from [101] and 65 at 2° from the normal to the ac plane, with a harmonic mean of 19.5. Their density-of-states mass, with all bands and valleys, is 14.9 mₑ. At the edge's own wavevector, the next band lies 0.51 eV higher. Among the states within 0.1 eV of the edge, that vertical distance falls to about 0.19 eV.", "Holes, whose edge lies at a point near k = (0.08, 0.31, −0.35): 12.6 mₑ at 16° from [10−1], 35.6 at 12° from [101] and 59 at 11° from b, with a harmonic mean of 24.1. Their density-of-states mass, with all bands and valleys, is 15.0 mₑ. At the edge's own wavevector, the next band lies 0.08 eV lower. Among the states within 0.1 eV of the edge, that vertical distance falls to about 0.01 eV.", "The remaining notes are on the crystal's structure and ground state.", "Its volume ends 6% smaller than in the measured structure from which it began. The calculation leaves out thermal and zero-point expansion."], "on_the_method": {"known_error": "We have no test on crystals of molecules or on bands as narrow as its electrons' and holes', whose masses depend strongly on the functional, and whose real carriers often hop as small polarons."}}, "run_times": {"this_property": ["r²SCAN+rVV10 single point with band energies, 5 runs (48 atoms, 24 k-points): from 10 s (bands at 2 k-points) to 36 s (bands at 320 k-points) on 16 vCPUs, summing to 1.9 min.", "BoltzTraP2, band interpolation and Boltzmann transport (48 atoms, 6 bands, 324 irreducible k-points): 3 s on 4 vCPUs (AMD EPYC).", "Together these used 30 vCPU-minutes."]}}